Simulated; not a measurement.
{"formula": "ZrV4Mn5", "space_group": "P4/mmm", "property": "electric field gradients and quadrupole couplings", "method": {"name": "r²SCAN", "program": "dft", "known_error": "In our tests on 74 crystals, none a known magnet or with a U, 83 quadrupole couplings lay typically 10% from the measured ones, but small ones can be far off, and in four salts with nearly degenerate d orbitals Fe's Mössbauer splittings were mostly 1.6 to 3 times too large."}, "notes": ["The gradients are for atoms at rest. Vzz is the tensor's principal value of largest size. A coupling is the size of eQVzz/h, for the isotope's tabulated quadrupole moment Q (Stone, IAEA, INDC(NDS)-0833, 2021). A site's number counts its element's sites in the structure's order.", "The gradients are those of the magnetic state, whose order, uneven filling of the orbitals or slight distortion can give a site a gradient or an asymmetry that the structure's symmetry forbids. Where it makes a site's atoms differ, the largest is given. An NQR line leaves out the hyperfine field of that order, which would split it.", "The remaining notes are on the crystal's structure and ground state.", "r²SCAN can give a metal moments that are too large, or that the real one lacks, and can choose the wrong order.", "r²SCAN's large moments on V or Mn made several metals' volumes over 5% too large in our tests."], "caution": "Some of these results are doubtful; see the notes after them.", "values": {"sites": {"Zr": {"Vzz_1e21_V_per_m2": -8.13, "asymmetry": 0.0, "isotope": "91Zr", "quadrupole_coupling_size_MHz": 34.6, "highest_NQR_line_MHz": 10.4}, "V1": {"Vzz_1e21_V_per_m2": 0.73, "asymmetry": 0.0, "Vzz_axis": "along c", "isotope": "51V", "quadrupole_coupling_size_MHz": 0.919, "highest_NQR_line_MHz": 0.197}, "V2": {"Vzz_1e21_V_per_m2": 0.03}, "Mn1": {"Vzz_1e21_V_per_m2": -0.99, "asymmetry": 0.0, "isotope": "55Mn", "quadrupole_coupling_size_MHz": 7.87, "highest_NQR_line_MHz": 2.36}, "Mn2": {"Vzz_1e21_V_per_m2": -0.71, "asymmetry": 0.0, "isotope": "55Mn", "quadrupole_coupling_size_MHz": 5.64, "highest_NQR_line_MHz": 1.69}, "Mn3": {"Vzz_1e21_V_per_m2": -1.13, "asymmetry": 0.0, "isotope": "55Mn", "quadrupole_coupling_size_MHz": 9.02, "highest_NQR_line_MHz": 2.71}}}, "structure": {"cell": {"a": 3.022, "c": 15.847}, "sites": [["Zr", "1a", 0, 0, 0], ["V", "2g", 0, 0, 0.2165], ["V", "2g", 0, 0, 0.406], ["Mn", "1d", 0.5, 0.5, 0.5], ["Mn", "2h", 0.5, 0.5, 0.1293], ["Mn", "2h", 0.5, 0.5, 0.313]], "relaxed_in": "r²SCAN", "starting_structure": "a guess, made by putting other elements into a known structure and scaling its cell"}, "ground_state": {"method": "r²SCAN", "program": "dft", "energy_above_hull_meV_per_atom": 17, "magnetic_order": "ferrimagnetic"}, "notes_on_the_results": {"notes": ["By Löwdin's projections, V1's d orbitals hold 3.96 electrons, and dxy + dx²−y² − (dxz + dyz)/2 − dz² is 0.00, with z along the axis of Vzz; V2's d orbitals hold 3.93 electrons, and dxy + dx²−y² − (dxz + dyz)/2 − dz² is −0.01, with z along the axis of Vzz. These counts move charge from anions to cations, so they compare only between sites with like neighbours, and to about 0.03 electron. A positive imbalance makes Vzz more positive, but uneven p orbitals, which aren't counted, often outweigh it.", "At Zr, Mn1, Mn2 and Mn3, a coarser mesh of k-points may change the gradient by up to a quarter, or by 0.04 × 10²¹ V/m² where it is small.", "At V2 the asymmetry comes out as 0.00, with Vzz along c, and 51V's coupling and highest NQR line as 0.042 and 0.009 MHz. Only Vzz is given as a value, and it shows only that the gradient is near zero, since in a metal so small a one may be mostly the k-mesh's noise."]}, "run_times": {"this_property": ["r²SCAN single point with electric field gradients, 2 runs (10 atoms, spin-polarised): 46 s (1,350 k-points) and 70 s (2,888 k-points) on 16 vCPUs (AMD EPYC).", "r²SCAN single point (10 atoms, 576 k-points, spin-polarised): 82 s on 4 vCPUs (AMD EPYC).", "Together these used 36 vCPU-minutes."]}}